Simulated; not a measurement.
{"formula": "Na2Ca2(CO3)3", "space_group": "Amm2", "property": "Seebeck coefficient against doping and temperature", "of": {"carriers": "electrons"}, "method": {"name": "Boltzmann equation at a constant relaxation time, on r²SCAN's bands with spin–orbit coupling", "program": "The DFT code and BoltzTraP2 26.3.1", "known_error": "In our only tests with gaps over 1 eV in r²SCAN, on three oxides and TiCoSb, whose gaps reach 2.2 eV, it fell short of all 14 measured coefficients, typically by a third."}, "notes": ["BoltzTraP2 interpolated the bands from 94 k-points that symmetry leaves distinct, and misses further points near the edges by about 1 meV.", "Each mass is that of one parabolic band with as many electrons and the same conductivity or Seebeck coefficient.", "The values without an axis are for grains of all orientations side by side.", "While one sign of carrier conducts, the coefficient depends on how the relaxation time changes with energy, and not on its length. The second set of values has scattering in proportion to the density of states, which in doped crystals missed measurements by more, nearly always falling short, and sometimes had the wrong sign.", "The highest power factor is sought among the dopings of 10¹⁷ to 10²¹ per cm³ that give the coefficient the carriers' own sign, and leave the Fermi level within 0.5 eV of the gap.", "Doping only moves the Fermi level in the static crystal's bands, which is crude at 10²¹ per cm³. Phonon drag and polarons are left out, and whether the crystal can be so doped or so heated isn't calculated.", "The remaining notes are on the crystal's structure and ground state.", "The gap in r²SCAN is typically 20 to 30% too narrow, by our tests."], "values": {"net_doping_per_cm3": [1e+18, 1e+19, 1e+20, 1e+21], "seebeck_coefficient_microvolt_per_K": {"300 K": [-456, -261, -97, -20], "600 K": [-546, -349, -165, -43], "900 K": [-602, -404, -214, -69]}, "seebeck_coefficient_with_scattering_by_density_of_states_microvolt_per_K": {"300 K": [-405, -214, -65, 31], "600 K": [-494, -298, -118, 25], "900 K": [-545, -347, -158, 5]}, "seebeck_coefficient_by_axis_microvolt_per_K": {"a": {"300 K": [-454, -260, -96, 0], "600 K": [-541, -344, -158, -19], "900 K": [-591, -394, -202, -51]}, "b": {"300 K": [-457, -263, -99, -25], "600 K": [-549, -352, -169, -47], "900 K": [-606, -409, -219, -70]}, "c": {"300 K": [-456, -262, -98, -27], "600 K": [-548, -351, -167, -54], "900 K": [-606, -408, -219, -78]}}, "conductivity_over_relaxation_time_1e18_per_ohm_m_s": {"300 K": [0.037, 0.37, 3.5, 24], "600 K": [0.035, 0.35, 3.4, 21], "900 K": [0.031, 0.31, 2.9, 18]}, "conductivity_over_relaxation_time_by_axis_1e18_per_ohm_m_s": {"a": {"300 K": [0.035, 0.34, 3.3, 17], "600 K": [0.032, 0.32, 3.0, 15], "900 K": [0.027, 0.27, 2.5, 13]}, "b": {"300 K": [0.038, 0.38, 3.7, 29], "600 K": [0.037, 0.37, 3.6, 25], "900 K": [0.033, 0.33, 3.2, 20]}, "c": {"300 K": [0.038, 0.38, 3.6, 27], "600 K": [0.036, 0.36, 3.5, 24], "900 K": [0.032, 0.32, 3.1, 20]}}, "fermi_level_above_the_conduction_band_bottom_eV": {"300 K": [-0.07, -0.01, 0.1, 0.4], "600 K": [-0.2, -0.08, 0.07, 0.36], "900 K": [-0.35, -0.17, 0.03, 0.31]}, "conductivity_mass_in_electron_masses": {"300 K": [0.77, 0.77, 0.8, 1.2], "600 K": [0.81, 0.81, 0.84, 1.3], "900 K": [0.91, 0.92, 0.96, 1.6]}, "seebeck_mass_in_electron_masses": {"300 K": [0.74, 0.75, 0.75, 0.66], "600 K": [0.75, 0.75, 0.76, 0.72], "900 K": [0.77, 0.77, 0.78, 0.78]}, "highest_power_factor_over_relaxation_time_1e10_W_per_m_K2_s": {"300 K": 3.5, "600 K": 9.3, "900 K": 15}, "doping_at_that_power_factor_per_cm3": {"300 K": 5e+19, "600 K": 1e+20, "900 K": 2e+20}, "seebeck_coefficient_at_that_power_factor_microvolt_per_K": {"300 K": -137, "600 K": -141, "900 K": -160}, "gap_of_these_bands_eV": 5.44}, "structure": {"cell": {"a": 4.945, "b": 11.005, "c": 7.072}, "sites": [["Na", "2a", 0, 0, 0], ["Na", "2b", 0.5, 0, 0.3114], ["Ca", "4d", 0, 0.2162, 0.3846], ["C", "2a", 0, 0, 0.6123], ["C", "4e", 0.5, 0.2051, 0.0576], ["O", "2a", 0, 0, 0.4273], ["O", "4d", 0, 0.1018, 0.6992], ["O", "4e", 0.5, 0.1957, 0.4636], ["O", "8f", 0.2735, 0.1547, 0.1023]], "relaxed_in": "r²SCAN", "starting_structure": "a measured one from the Crystallography Open Database"}, "ground_state": {"method": "r²SCAN", "program": "dft", "energy_above_hull_meV_per_atom": 0, "magnetic_order": "none"}, "notes_on_the_results": {"notes": ["The bands have a gap of 5.44 eV, against a gap of 5.44 eV without spin–orbit coupling.", "Within 0.3 eV of their bottom, the conduction bands have minima at Γ (one valley)."]}, "run_times": {"this_property": ["r²SCAN+SOC single point with band energies, 3 runs (16 atoms, 48 k-points): from 11 s (bands at 4 k-points) to 24 s (bands at 73 k-points) on 16 vCPUs (AMD EPYC), summing to 55 s.", "BoltzTraP2, band interpolation and Boltzmann transport (16 atoms, 18 bands, 94 irreducible k-points): 7 s on 4 vCPUs (AMD EPYC).", "BoltzTraP2, band interpolation and search for valleys (16 atoms, 18 bands, 94 irreducible k-points): 2 s on 4 vCPUs (AMD EPYC).", "Together these used 15 vCPU-minutes."]}}